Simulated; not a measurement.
{"formula": "Ba2CaB6O12", "space_group": "R-3", "property": "vacancy", "of": {"defect": "Ba vacancy", "charge": 0}, "method": {"name": "r²SCAN supercell, relaxed in a fixed cell", "program": "dft", "known_error": "In 25 pure metals the vacancy's energy was 0.3 eV from the measured one on average and up to 1.1 eV off, and five vacancies other than O's in compounds with a gap were 0.2 to 1.1 eV too low; no alloy or metallic compound was checked, and of magnetic compounds only two oxides, whose O vacancies were 0.3 and 0.9 eV too high."}, "notes": ["It is in a supercell of 84 atoms that repeats every 10.2 Å.", "In the compound the chemical potential of Ba is at most its element's, and wherever it is lower, the vacancy costs less by as much.", "Only the neutral defect was calculated, though in a crystal with a gap a charged one may cost less.", "The remaining notes are on the crystal's structure and ground state.", "The gap in r²SCAN is typically 20 to 30% too narrow, by our tests."], "caution": "Some of these results are doubtful; see the notes after them.", "structure": {"cell": {"a": 7.174, "c": 17.61}, "sites": [["Ba", "6c", 0, 0, 0.2084], ["Ca", "3a", 0, 0, 0], ["B", "18f", 0.0462, 0.218, 0.5839], ["O", "18f", 0.0009, 0.25, 0.9131], ["O", "18f", 0.0442, 0.2104, 0.4142]], "relaxed_in": "r²SCAN", "starting_structure": "a measured one from the Crystallography Open Database"}, "values": {"formation_energy_with_its_atom_put_in_its_element_eV": 11.79, "the_same_with_no_atom_moved_eV": 12.36, "element_as": "bcc Ba (space group Im-3m)", "change_of_net_moment_muB": 2.0}, "ground_state": {"method": "r²SCAN", "program": "dft", "energy_above_hull_meV_per_atom": 0, "magnetic_order": "none"}, "notes_on_the_results": {"notes": ["Relaxing moves the nearest atoms: 9 O by 0.04 to 0.32 Å outwards; 3 B by 0.05 Å outwards.", "The crystal's gap in r²SCAN is 5.71 eV, and the vacancy leaves 2.0 empty states about 0.1 eV above the valence band.", "Many real oxides, nitrides and halides trap a hole on one or two anions beside a cation's vacancy, and a functional without exact exchange tends to spread it. So such a vacancy's empty levels may lie much deeper in the gap, and nothing here shows that it is a shallow acceptor.", "A learned potential (PET-OMat) gave DFT its first guess, and found no other low minimum by pushing the atoms around this vacancy. From the undistorted crystal, DFT reached the same energy. Four further starting structures for DFT had a new bond between two of the vacancy's anions. Those gave no clearly lower form."]}, "run_times": {"this_property": ["The learned potential PET-OMat, relaxations of a supercell with a vacancy (83 atoms, 1 defect position): 2.0 min on 16 vCPUs (AMD EPYC).", "r²SCAN relaxation in a fixed cell, 13 runs (2×2×2 k-mesh): from 23 s (83 atoms, 6 steps) to 1.7 min (83 atoms, spin-polarised, 8 steps) on 16 vCPUs (AMD EPYC), summing to 13 min.", "r²SCAN single point, 26 runs (83 atoms, spin-polarised): from 20 s to 85 s (both of those: 2×2×2 k-mesh) on 16 vCPUs (AMD EPYC), summing to 22 min.", "r²SCAN single point, 2 runs (21 atoms): 6 s (32 k-points) and 11 s (108 k-points) on 4 vCPUs (AMD EPYC).", "Together these used 9.6 vCPU-hours.", "Its runs, timed or not, include those on the perfect crystal, but not any shared ones behind its element's energy."]}}